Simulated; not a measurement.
{"formula": "NaLiSnO3", "space_group": "C2/m", "property": "relaxed structure and formation energy", "method": {"name": "r²SCAN", "program": "dft", "known_error": "On oxides and halides in our tests, it missed measured formation enthalpies by 0.07 eV per atom and volumes by 1% on average. Its competing phases and elements may have used any of our builds. Put on one zero, their energies agreed within 0.13 meV per atom in nine of ten, but about one magnetic run in fifty ended in another state."}, "notes": ["A learned potential took the relaxation's first steps, and DFT finished it. No distortion of lower symmetry was looked for, except any that an order of spins or orbitals brings, so the crystal may be unstable against one.", "The values with spin–orbit coupling rest on a further run, with no atom moved. All the others leave it out.", "The hull is built from a list of measured and predicted phases of these elements, in the same method. Most of those were relaxed by a learned potential and then loosely by DFT, which in a few left the potential's cell as it was.", "A label such as Li1 counts that element's sites, in the structure's order.", "The formation energy is relative to bcc Na, bcc Li, grey Sn and O₂ molecules.", "Our list of phases has no other structure of this formula, so none was compared.", "The gap in r²SCAN is typically 20 to 30% too narrow, by our tests."], "values": {"formation_energy_eV_per_atom": -1.99, "energy_above_hull_meV_per_atom": 8, "cohesive_energy_eV_per_atom": 4.4, "band_gap_eV": 3.79, "gap_is_direct": false, "least_direct_gap_eV": 3.9, "density_g_per_cm3": 4.93, "volume_Å3_per_atom": 11.04, "magnetic_order": "none", "formation_energy_with_spin_orbit_eV_per_atom": -1.987, "band_gap_with_spin_orbit_eV": 3.8, "least_direct_gap_with_spin_orbit_eV": 3.9, "dimensions_of_bonding": 3, "is_polar": false, "nearest_neighbours_Å": {"Sn–O": 2.07, "Li–O": 2.09, "Na–O": 2.35}, "neighbours": {"Na": "6 O (4 at 2.35 and 2 at 2.38 Å) [NaO₆ octahedron, angles 81 to 103°]", "Li1": "6 O (2 at 2.09 and 4 at 2.39 Å, the nearest two 180° apart) [LiO₆ octahedron, uneven bonds, angles 82 to 98°]", "Li2": "6 O (4 at 2.18 and 2 at 2.35 Å) [LiO₆ octahedron, angles 83 to 97°]", "Sn": "6 O (2 at 2.07 and 4 at 2.09 Å) [SnO₆ octahedron, angles 83 to 95°]", "O1": "2 Sn at 2.09 Å, 2 Li at 2.09 and 2.35 Å and 2 Na at 2.35 Å", "O2": "2 Sn at 2.07 and 2.09 Å, 2 Li at 2.18 and 2.39 Å and 2 Na at 2.35 and 2.38 Å"}, "shortest_distances_of_other_pairs_Å": {"Na–Na": 2.91, "Na–Li": 3.08, "Li–Sn": 3.1, "Sn–Sn": 3.11, "Na–Sn": 3.2, "Li–Li": 3.23}, "lowest_mixture_of_other_formulas": [{"formula": "Na3LiSn2O6", "space_group": "C2/m", "share_of_atoms": 0.667, "formation_energy_eV_per_atom": -1.967, "structure_is_from": "Alexandria"}, {"formula": "Li2SnO3", "space_group": "C2/c", "share_of_atoms": 0.333, "formation_energy_eV_per_atom": -2.061}], "energy_above_that_mixture_meV_per_atom": 8}, "structure": {"cell": {"a": 5.429, "b": 9.311, "c": 5.5, "beta": 107.66}, "sites": [["Na", "4g", 0, 0.3438, 0], ["Li", "2a", 0, 0, 0], ["Li", "2d", 0, 0.5, 0.5], ["Sn", "4h", 0, 0.1671, 0.5], ["O", "4i", 0.1994, 0, 0.7295], ["O", "8j", 0.2425, 0.3269, 0.7118]], "relaxed_in": "r²SCAN", "before_relaxation": {"source": "a calculated one from the Open Quantum Materials Database", "space_group": "C2/m", "cell": {"a": 5.446, "b": 9.295, "c": 5.467, "beta": 108.28}, "sites": [["Na", "4g", 0, 0.3439, 0], ["Li", "2a", 0, 0, 0], ["Li", "2d", 0, 0.5, 0.5], ["Sn", "4h", 0, 0.1674, 0.5], ["O", "4i", 0.2055, 0, 0.7332], ["O", "8j", 0.2449, 0.3297, 0.716]]}}, "notes_on_the_results": {"notes": ["Through its 6 O, Na shares edges with 3 Na, 5 Li and 4 Sn, and corners with 2 Li and 4 Sn. Through its 6 O, Li1 shares edges with 6 Na, 2 Li and 4 Sn, and corners with 2 Li (Li–O–Li 168°) and 4 Sn. Through its 6 O, Li2 shares edges with 4 Na, 2 Li and 6 Sn, and corners with 4 Na and 2 Li (Li–O–Li 168°). Through its 6 O, Sn shares edges with 4 Na, 5 Li and 3 Sn, and corners with 4 Na and 2 Li.", "The relaxed crystal is itself among the listed phases, one from OQMD.", "No moments survive from a start with parallel spins.", "The band gap is indirect, from a point near k = (0.54, 0.44, −0.12) to Γ. The least direct gap lies at Γ. Here k is in the reciprocal axes of the conventional cell."]}, "run_times": {"relaxation_and_ground_state": ["The learned potential PET-MAD, first guess at the structure, which DFT may not use (12 atoms): 10 s on 4 vCPUs (AMD EPYC).", "r²SCAN single point, 3 runs (12 atoms): from 4 s (45 k-points) to 20 s (84 k-points, spin-polarised) on 4 vCPUs (Intel Xeon), summing to 41 s.", "r²SCAN relaxation (12 atoms, 84 k-points, 5 steps): 18 s on 4 vCPUs (Intel Xeon).", "r²SCAN single point with band energies (12 atoms, 84 k-points, bands at 151 k-points): 9 s on 16 vCPUs (Intel Xeon).", "r²SCAN single point with band energies, 2 runs (12 atoms, 84 k-points): 11 s (bands at 17 k-points) and 16 s (bands at 48 k-points) on 4 vCPUs (Intel Xeon).", "r²SCAN+SOC single point with band energies (12 atoms, 45 k-points, bands at 12 k-points): 5 s on 16 vCPUs (AMD EPYC).", "Together these used 10 vCPU-minutes."]}}